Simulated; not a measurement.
{"formula": "ZnInGaBr4", "space_group": "P2_1/m", "property": "orbital make-up of the electronic states", "method": {"name": "r²SCAN+rVV10, with Löwdin's projections of the states", "program": "our DFT code", "known_error": "In our tests on 61 crystals, our DFT code and VASP agreed within 0.05 eV on a centre and 1 point on a share nine times in ten, but another choice of orbitals often changes a share by 10 to 60% of itself, and typically moves a centre by 0.1 eV, or by 0.3 for an early metal's d and 0.7 for a metal's p."}, "notes": ["Our DFT code projects the states on free atoms' orbitals, made orthogonal by Löwdin's method, and our own script averages over energy, so counts and shares are approximate.", "A shell's centre is the mean energy of the middle 80% of its filled states, over all its element's atoms, and its marks are the means around their 10% and 90% points. Its count includes its share of the bonds, so a formally empty shell has one too.", "In our tests against measurement (in arXiv:1505.05245 and arXiv:2007.11150), r²SCAN put the d states of Zn and Cd 1.6 to 3.2 eV too high.", "Energies are from the valence-band top, and states are counted down to −17 eV. A shell may have gaps between its marks, so its centre is a mean and needn't be a level. Weight in a distant band can pull a mark far out, and the centre too.", "The shares of the highest filled and the lowest empty state are means over any states that are degenerate with them. Those within 0.3 eV can differ, since a flatter band nearby can outweigh that state.", "The rest of the states lies in shells that aren't named, such as most elements' outer s, or in no orbital, as between the atoms. Most metals' empty p shells aren't projected on, so their neighbours' counts and shares take in part of that weight.", "These states are calculated without spin–orbit coupling, which would split Br 4p and In 5p.", "The remaining notes are on the crystal's structure and ground state.", "The gap of a halide in r²SCAN+rVV10 is typically 25 to 35% too narrow, by our tests."], "values": {"filled_shells": {"Zn 3d": {"electrons_per_atom": 10.0, "centre_eV": -6.34, "lower_mark_eV": -6.4, "upper_mark_eV": -5.6}, "In 5s": {"electrons_per_atom": 2.0, "centre_eV": -2.2, "lower_mark_eV": -4.6, "upper_mark_eV": -0.2}, "In 5p": {"electrons_per_atom": 0.8, "centre_eV": null, "lower_mark_eV": null, "upper_mark_eV": -1.5}, "Ga 4s": {"electrons_per_atom": 2.0, "centre_eV": -3.14, "lower_mark_eV": -4.8, "upper_mark_eV": -0.4}, "Ga 4p": {"electrons_per_atom": 0.9, "centre_eV": null, "lower_mark_eV": null, "upper_mark_eV": -1.4}, "Br 4p": {"electrons_per_atom": 5.5, "centre_eV": -2.33, "lower_mark_eV": -4.6, "upper_mark_eV": -1.0}}, "shares_within_0.3_eV_of_the_valence_band_top_percent": {"Br 4p": 52, "In 5s": 31, "Ga 4s": 13, "In 5p": 1, "Ga 4p": 1, "Zn 3d": 1, "the rest": 2}, "shares_within_0.3_eV_of_the_conduction_band_bottom_percent": {"Ga 4p": 39, "In 5p": 38, "Br 4p": 6, "the rest": 16}, "shares_of_the_highest_filled_state_percent": {"Br 4p": 53, "In 5s": 27, "Ga 4s": 16, "In 5p": 2, "Zn 3d": 1, "the rest": 2}, "shares_of_the_lowest_empty_state_percent": {"In 5p": 38, "Ga 4p": 31, "Br 4p": 6, "Ga 4s": 1, "the rest": 24}}, "structure": {"cell": {"a": 6.903, "b": 7.276, "c": 8.977, "beta": 108.84}, "sites": [["Zn", "2e", 0.2109, 0.25, 0.3015], ["In", "2e", 0.7439, 0.25, 0.9299], ["Ga", "2e", 0.7703, 0.25, 0.4479], ["Br", "2e", 0.4248, 0.25, 0.1379], ["Br", "2e", 0.4132, 0.25, 0.5744], ["Br", "4f", -0.0183, 0.5085, 0.2399]], "relaxed_in": "r²SCAN+rVV10", "starting_structure": "a calculated one from the Alexandria database"}, "ground_state": {"method": "r²SCAN+rVV10", "program": "our DFT code", "energy_above_hull_meV_per_atom": 63, "magnetic_order": "none"}, "notes_on_the_results": {"notes": ["Part of In 5p lies far down, among the s bands, which pull its lower mark down to −14.7 eV, and can pull its centre too, which comes out at −4.80 eV, so neither is given as a value.", "Part of Ga 4p lies far down, among the s bands, which pull its lower mark down to −14.7 eV, and can pull its centre too, which comes out at −4.31 eV, so neither is given as a value."]}, "run_times": {"this_property": ["Our DFT code, r²SCAN+rVV10 single point with density of states (14 atoms, 48 k-points, 504-point k-mesh for the density of states): 82 s on 16 vCPUs (AMD EPYC)."]}}